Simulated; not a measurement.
{"formula": "CsKMoF6", "space_group": "P-31c", "property": "a calculation that gave no result", "of": {"calculation": "magnetocrystalline anisotropy", "settings": {"functional": "r2SCAN", "self-consistent": false}}, "method": {"name": "magnetocrystalline anisotropy, for the crystal as relaxed in r²SCAN+U (U = 2.7 eV on Mo)", "program": "dft"}, "notes": ["The remaining notes are on the crystal's structure and ground state.", "The gap in r²SCAN+U may be too narrow, but a U on Mo or W can also open a gap in a crystal that is really a metal.", "r²SCAN+U can choose the wrong magnetic order, or give one to a crystal that really has none."], "caution": "The crystal's structure or ground state is in some doubt; see the notes after the results.", "structure": {"cell": {"a": 6.356, "c": 11.665}, "sites": [["Cs", "2b", 0, 0, 0], ["K", "2c", "1/3", "2/3", 0.25], ["Mo", "2d", "2/3", "1/3", 0.25], ["F", "12i", 0.0777, 0.4163, 0.6525]], "relaxed_in": "r²SCAN+U (U = 2.7 eV on Mo)", "starting_structure": "a calculated one from the Alexandria database"}, "ground_state": {"method": "r²SCAN+U", "program": "dft", "energy_above_hull_meV_per_atom": 40, "magnetic_order": "ferromagnetic", "kind_of_order_is_decided_in_this_method": false}, "notes_on_the_results": {"notes": ["The anisotropy is not settled, since the spins' response to spin–orbit coupling could not be solved in second variation. Self-consistent runs, which don't need that response, weren't made.", "The remaining notes are on the crystal's structure and ground state.", "The magnetic order is undecided, since the lowest states are too close to rank with confidence."]}, "run_times": {"this_calculation": ["r²SCAN single point with force-theorem magnetic anisotropy, stopped by an error (18 atoms, 32 k-points, spin-polarised): 13 s on 16 vCPUs (AMD EPYC).", "r²SCAN single point, 2 runs (18 atoms, spin-polarised): 58 s (32 k-points) and 60 s (48 k-points) on 4 vCPUs (Intel Xeon).", "pymatgen, Ewald sums of magnetic dipoles: 1 s on 4 vCPUs (Intel Xeon).", "Together these used 11 vCPU-minutes."]}}